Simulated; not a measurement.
{"formula": "Na4PaU3S8", "space_group": "R-3m", "property": "Bader charges", "method": {"name": "r²SCAN, with Bader's analysis of the density", "program": "our DFT code", "known_error": "In our tests on over 100 crystals, our DFT code's and VASP's mean charges of an element differed by 0.01 e in the median, and by about 0.3 e at most, in perchlorates, where our DFT code's match a calculation with all the electrons."}, "notes": ["A Bader charge is not an oxidation state: in a salt it's usually smaller, and in an alloy it also counts how the atoms share the space.", "Our own script averages the atoms' charges, and gives any maximum of the density on a bond between two like atoms of a non-metal or metalloid to those atoms.", "Electrons between the atoms, as in an electride, count as an atom's unless the density has a maximum there.", "The values leave out spin–orbit coupling.", "The remaining notes are on the crystal's structure and ground state.", "Few compounds of Pa have been made, so a missing competing phase is likelier than usual.", "A partly filled 5f shell has several states in r²SCAN, and a calculation can end in one that is up to 0.1 eV per atom above the lowest, with another gap and another ranking of the magnetic orders.", "The ground state's moments on protactinium and uranium are the spins alone, without the orbital moments that spin–orbit coupling brings. The real moments on protactinium and uranium, and their order, may be quite different, or they may vanish.", "r²SCAN puts the filled 5f levels of protactinium and uranium too high and the empty ones too low, which can close a gap.", "r²SCAN can give a metal moments that are too large, or that the real one lacks, and can choose the wrong order."], "caution": "The crystal's structure or ground state is in some doubt; see the notes after the results.", "structure": {"cell": {"a": 8.001, "c": 20.26}, "sites": [["Na", "3a", 0, 0, 0], ["Na", "9e", 0.5, 0, 0], ["Pa", "3b", 0, 0, 0.5], ["U", "9d", 0.5, 0, 0.5], ["S", "6c", 0, 0, 0.246], ["S", "18h", 0.1646, 0.8354, 0.5788]], "relaxed_in": "r²SCAN", "starting_structure": "a calculated one from the Alexandria database"}, "values": {"mean_charges_e": {"Na": 0.87, "Pa": 2.05, "U": 1.86, "S": -1.39}, "mean_basin_volumes_Å3": {"Na": 9.3, "Pa": 20.9, "U": 21.4, "S": 31.5}}, "ground_state": {"method": "r²SCAN", "program": "our DFT code", "energy_above_hull_meV_per_atom": 17, "magnetic_order": "antiferromagnetic", "kind_of_order_is_decided_in_this_method": false}, "notes_on_the_results": {"notes": ["The remaining notes are on the crystal's structure and ground state.", "The magnetic order is undecided, since the lowest states are too close to rank with confidence.", "Spin–orbit coupling takes the ground state's density of states at the Fermi level from 0.39 to 0.48 per eV per atom."]}, "run_times": {"this_property": ["Our DFT code, r²SCAN single point with Bader charges (32 atoms, 392 k-points, spin-polarised): 5.5 min on 16 vCPUs (Intel Xeon)."]}}